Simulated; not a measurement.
{"formula": "Ba2PtAu2", "space_group": "C2/m", "property": "Bader charges", "method": {"name": "r²SCAN, with Bader's analysis of the density", "program": "our DFT code", "known_error": "In our tests on over 100 crystals, our DFT code's and VASP's mean charges of an element differed by 0.01 e in the median, and by about 0.3 e at most, in perchlorates, where our DFT code's match a calculation with all the electrons."}, "notes": ["Sites are numbered by element in the order of the structure's list, and are given only where an element's atoms differ by 0.05 e or more.", "A Bader charge is not an oxidation state: in a salt it's usually smaller, and in an alloy it also counts how the atoms share the space.", "Our own script averages the atoms' charges, and gives any maximum of the density on a bond between two like atoms of a non-metal or metalloid to those atoms.", "Electrons between the atoms, as in an electride, count as an atom's unless the density has a maximum there.", "The values leave out spin–orbit coupling."], "structure": {"cell": {"a": 11.899, "b": 4.556, "c": 12.449, "beta": 117.62}, "sites": [["Ba", "4i", 0.0853, 0, 0.3872], ["Ba", "4i", 0.3041, 0, 0.8663], ["Pt", "4i", 0.426, 0, 0.1923], ["Au", "4i", 0.0398, 0, 0.9122], ["Au", "4i", 0.3665, 0, 0.3808]], "relaxed_in": "r²SCAN", "starting_structure": "a calculated one from the Alexandria database"}, "values": {"mean_charges_e": {"Ba": 1.32, "Pt": -0.98, "Au": -0.83}, "charges_of_unlike_sites_e": {"Ba1": 1.28, "Ba2": 1.37, "Au1": -0.67, "Au2": -1.0}, "mean_basin_volumes_Å3": {"Ba": 27.7, "Pt": 29.7, "Au": 32.2}}, "ground_state": {"method": "r²SCAN", "program": "our DFT code", "energy_above_hull_meV_per_atom": 40, "magnetic_order": "none"}, "run_times": {"this_property": ["Our DFT code, r²SCAN single point with Bader charges (10 atoms, 384 k-points): 23 s on 16 vCPUs (AMD EPYC)."]}}